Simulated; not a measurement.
{"material": "amorphous Hf₁O₁.₂₂N₀.₅₂ on GaN", "family": "amorphous insulators on GaN and silicon carbide", "design": {"channel": "GaN", "host": "Hf", "guest": null, "share": 0.4, "nitrogen": 0.3}, "what": "one cell of amorphous Hf₁O₁.₂₂N₀.₅₂", "formula": "Hf38N20O46", "method": "Quenched from the melt with the learned potential PET-MAD, which also gave the vibrations, and relaxed with its cell in r²SCAN (our DFT code). The gap with vibrations is from one snapshot, so its difference from the gap at rest is noisy. A gap is at Γ. It passes over one filled level for every 20 anions, and up to as many empty ones that are spread over fewer than ten atoms. The optical permittivity is from r²SCAN in VASP.", "check_against_measurements": {"summary": "Barriers for holes were compared with 18 photoemission values from three groups, mostly of simple oxides on GaN. A change of insulator within one group's values was 0.63 eV off, against 1.03 eV for predicting no change, but among the metal oxides alone it was hardly better than predicting no change. Barriers for electrons failed the same check (1.6 eV off, no better than no change), and oxynitrides, the interface's own dipole and the other properties are unchecked.", "properties": {"barrier for holes": {"bar": "missed, with an error in a change of 0.63 eV, where 0.5 was allowed and predicting no change gives 1.03", "least_change_taken_as_resolved": "0.65 eV"}}, "failed": {"barrier for electrons": "an error in a change of 1.63 eV, against a bar of 0.50 and 1.60 for predicting no change"}}, "caveats": ["The hybrid's gaps of these glasses can miss those of real films by about 2 eV either way. Silica's is 9.9 eV against a measured 8.9 (Afanas'ev and Stesmans, 2000), and MgO's barriers on GaN are 2.3 eV for holes and 0.1 for electrons, against a measured 1.2 and 2.8 (Supardan and colleagues, 2019)."], "caution": "Some of these results are doubtful; see the notes after them.", "quench_ps": 14.1, "partly_crystallised": false, "density_g_cm3": 9.3, "optical_permittivity_zz": 4.964, "gap_ev": {"r2scan": 3.318, "hse06": 4.116, "dielectric_dependent_pbe0": 4.483, "dielectric_dependent_pbe0_with_vibrations": 4.345}, "cations": {"Hf": {"anions_around": 5.921, "median_bond_angstrom": 2.116}}, "largest_force_left_ev_angstrom": 0.052, "structure_from_learned_potential": {"lattice_angstrom": [[11.155, 0.0, 0.0], [0.0, 11.155, 0.0], [0.0, 0.0, 11.155]], "sites_fractional": [["N", 0.0832, 0.7461, 0.2423], ["O", 0.924, 0.6344, 0.8502], ["Hf", 0.9594, 0.7553, 0.5333], ["O", 0.8509, 0.4282, 0.8866], ["Hf", 0.241, 0.7321, 0.6665], ["Hf", 0.0161, 0.5041, 0.7461], ["O", 0.7314, 0.5649, 0.6939], ["N", 0.5428, 0.752, 0.3966], ["Hf", 0.0007, 0.9325, 0.2554], ["O", 0.9521, 0.301, 0.4189], ["O", 0.4372, 0.0627, 0.5527], ["O", 0.1433, 0.6924, 0.4806], ["Hf", 0.1964, 0.2487, 0.8747], ["O", 0.2399, 0.9084, 0.7772], ["O", 0.8576, 0.8262, 0.2043], ["Hf", 0.5955, 0.3462, 0.4018], ["Hf", 0.6877, 0.4738, 0.1514], ["N", 0.2431, 0.0976, 0.9815], ["Hf", 0.3602, 0.3625, 0.2102], ["O", 0.0239, 0.8915, 0.4301], ["Hf", 0.4359, 0.4617, 0.9202], ["O", 0.7655, 0.4223, 0.324], ["Hf", 0.4509, 0.8758, 0.1905], ["Hf", 0.2153, 0.836, 0.371], ["O", 0.967, 0.5728, 0.5859], ["Hf", 0.9245, 0.6475, 0.2453], ["O", 0.6361, 0.7241, 0.8574], ["O", 0.3267, 0.7449, 0.2465], ["Hf", 0.7436, 0.5823, 0.8715], ["O", 0.3243, 0.3556, 0.8049], ["N", 0.2952, 0.8626, 0.547], ["Hf", 0.1444, 0.1292, 0.1429], ["O", 0.3521, 0.3502, 0.035], ["Hf", 0.4539, 0.5947, 0.3677], ["O", 0.1888, 0.5545, 0.7107], ["N", 0.8091, 0.3318, 0.1093], ["Hf", 0.8567, 0.251, 0.2763], ["Hf", 0.271, 0.0406, 0.66], ["O", 0.4709, 0.2304, 0.3118], ["N", 0.2321, 0.2396, 0.2527], ["O", 0.2049, 0.11, 0.4955], ["Hf", 0.0743, 0.2263, 0.5599], ["Hf", 0.4679, 0.8849, 0.5078], ["N", 0.1837, 0.3781, 0.5277], ["Hf", 0.6753, 0.6909, 0.5148], ["O", 0.6973, 0.1929, 0.3271], ["N", 0.4364, 0.0556, 0.1493], ["Hf", 0.9354, 0.8107, 0.8048], ["N", 0.5947, 0.5283, 0.4831], ["O", 0.6732, 0.0662, 0.6736], ["N", 0.1854, 0.9897, 0.267], ["N", 0.62, 0.4656, 0.9728], ["Hf", 0.8979, 0.0464, 0.9616], ["Hf", 0.1685, 0.5208, 0.4165], ["O", 0.0383, 0.9758, 0.073], ["O", 0.5858, 0.8182, 0.628], ["N", 0.8393, 0.1788, 0.8586], ["O", 0.0392, 0.538, 0.1114], ["O", 0.9695, 0.1163, 0.2436], ["Hf", 0.8125, 0.2089, 0.6793], ["N", 0.2749, 0.515, 0.2666], ["O", 0.1525, 0.7474, 0.9874], ["N", 0.1534, 0.1722, 0.7207], ["Hf", 0.3212, 0.4303, 0.6347], ["Hf", 0.7089, 0.2874, 0.9327], ["N", 0.6374, 0.2938, 0.7638], ["O", 0.5664, 0.7755, 0.0855], ["O", 0.3941, 0.9429, 0.3524], ["O", 0.6227, 0.9434, 0.2315], ["O", 0.3777, 0.6114, 0.994], ["Hf", 0.9698, 0.398, 0.0198], ["N", 0.8278, 0.8177, 0.6593], ["Hf", 0.6803, 0.8995, 0.7594], ["Hf", 0.3174, 0.1137, 0.3527], ["O", 0.0221, 0.9632, 0.8505], ["Hf", 0.5237, 0.1771, 0.672], ["N", 0.8315, 0.6718, 0.4169], ["Hf", 0.1751, 0.9186, 0.9462], ["O", 0.7655, 0.0498, 0.0964], ["O", 0.0904, 0.4034, 0.8799], ["O", 0.9283, 0.1213, 0.5873], ["Hf", 0.8733, 0.455, 0.4806], ["O", 0.0463, 0.2346, 0.0258], ["O", 0.7335, 0.3323, 0.5422], ["Hf", 0.7251, 0.8651, 0.0945], ["O", 0.7895, 0.6144, 0.1141], ["O", 0.537, 0.9388, 0.8752], ["O", 0.3838, 0.7281, 0.7669], ["N", 0.8005, 0.892, 0.9178], ["Hf", 0.6024, 0.1169, 0.1839], ["O", 0.3951, 0.1216, 0.7817], ["N", 0.4762, 0.323, 0.564], ["Hf", 0.4275, 0.0608, 0.9667], ["O", 0.0663, 0.7704, 0.6896], ["O", 0.3415, 0.5736, 0.5121], ["Hf", 0.1937, 0.6498, 0.132], ["O", 0.9443, 0.3559, 0.6546], ["O", 0.4713, 0.5117, 0.7456], ["N", 0.5298, 0.4572, 0.2543], ["Hf", 0.4653, 0.7601, 0.9155], ["O", 0.9987, 0.5137, 0.3494], ["O", 0.5768, 0.182, 0.0083], ["Hf", 0.6043, 0.4408, 0.6531], ["O", 0.3595, 0.8806, 0.0136]]}, "structure_after_r2scan": {"lattice_angstrom": [[11.109, 0.079, 0.148], [0.079, 11.363, -0.035], [0.148, -0.035, 11.034]], "sites_fractional": [["N", 0.0808, 0.75, 0.2379], ["O", 0.9237, 0.6318, 0.8523], ["Hf", 0.9627, 0.7493, 0.5322], ["O", 0.8501, 0.4286, 0.884], ["Hf", 0.2464, 0.7069, 0.6499], ["Hf", 0.0069, 0.4968, 0.7446], ["O", 0.7377, 0.5549, 0.697], ["N", 0.5405, 0.745, 0.3935], ["Hf", 0.9969, 0.9305, 0.2559], ["O", 0.9555, 0.3031, 0.4132], ["O", 0.4463, 0.0514, 0.5674], ["O", 0.1461, 0.6916, 0.4724], ["Hf", 0.1966, 0.2528, 0.8787], ["O", 0.257, 0.9301, 0.7922], ["O", 0.8551, 0.8231, 0.2016], ["Hf", 0.5937, 0.3427, 0.4051], ["Hf", 0.6864, 0.4726, 0.1536], ["N", 0.2391, 0.103, 0.9877], ["Hf", 0.3562, 0.3641, 0.2163], ["O", 0.0217, 0.8878, 0.431], ["Hf", 0.4332, 0.4688, 0.9235], ["O", 0.7643, 0.4224, 0.3255], ["Hf", 0.449, 0.875, 0.1905], ["Hf", 0.2132, 0.8408, 0.3725], ["O", 0.9771, 0.5661, 0.5775], ["Hf", 0.9272, 0.6488, 0.2388], ["O", 0.6327, 0.7221, 0.8505], ["O", 0.3236, 0.7474, 0.2434], ["Hf", 0.7422, 0.5839, 0.878], ["O", 0.3229, 0.3613, 0.8122], ["N", 0.2921, 0.8573, 0.5508], ["Hf", 0.1345, 0.1347, 0.1486], ["O", 0.3489, 0.361, 0.0407], ["Hf", 0.45, 0.5915, 0.3718], ["O", 0.1829, 0.543, 0.7117], ["N", 0.805, 0.3324, 0.1079], ["Hf", 0.8548, 0.2526, 0.2748], ["Hf", 0.2761, 0.0455, 0.6647], ["O", 0.4704, 0.2281, 0.3117], ["N", 0.2293, 0.2394, 0.2558], ["O", 0.2141, 0.1066, 0.4941], ["Hf", 0.082, 0.2251, 0.553], ["Hf", 0.4646, 0.8804, 0.5094], ["N", 0.1873, 0.3752, 0.5208], ["Hf", 0.6734, 0.6872, 0.5101], ["O", 0.6959, 0.1948, 0.3271], ["N", 0.4314, 0.0553, 0.155], ["Hf", 0.9443, 0.8045, 0.8077], ["N", 0.5905, 0.5278, 0.4871], ["O", 0.6821, 0.0656, 0.6727], ["N", 0.1812, 0.9897, 0.2632], ["N", 0.6182, 0.4676, 0.9744], ["Hf", 0.8951, 0.0427, 0.9555], ["Hf", 0.1609, 0.519, 0.417], ["O", 0.0307, 0.984, 0.0726], ["O", 0.5937, 0.8194, 0.6217], ["N", 0.8422, 0.1796, 0.8574], ["O", 0.0471, 0.5455, 0.1064], ["O", 0.9607, 0.112, 0.2511], ["Hf", 0.8163, 0.2086, 0.6757], ["N", 0.2777, 0.5194, 0.2718], ["O", 0.1509, 0.7544, 0.9839], ["N", 0.1584, 0.1834, 0.7186], ["Hf", 0.3173, 0.4199, 0.6368], ["Hf", 0.7092, 0.2862, 0.9335], ["N", 0.6384, 0.2926, 0.7654], ["O", 0.5685, 0.7819, 0.0804], ["O", 0.3889, 0.9384, 0.3562], ["O", 0.6182, 0.9465, 0.2346], ["O", 0.3756, 0.6205, 0.9947], ["Hf", 0.9672, 0.4088, 0.0212], ["N", 0.8369, 0.8122, 0.6632], ["Hf", 0.6865, 0.8996, 0.754], ["Hf", 0.3206, 0.1109, 0.3394], ["O", 0.0243, 0.9589, 0.8474], ["Hf", 0.5294, 0.1758, 0.676], ["N", 0.8346, 0.6697, 0.4159], ["Hf", 0.1746, 0.9244, 0.9513], ["O", 0.7628, 0.05, 0.0949], ["O", 0.0857, 0.4015, 0.8778], ["O", 0.9358, 0.1231, 0.5816], ["Hf", 0.874, 0.4522, 0.4782], ["O", 0.0477, 0.2526, 0.0409], ["O", 0.7343, 0.332, 0.542], ["Hf", 0.7241, 0.8707, 0.0958], ["O", 0.7959, 0.6032, 0.1054], ["O", 0.534, 0.9397, 0.8672], ["O", 0.3781, 0.7293, 0.7616], ["N", 0.7998, 0.8909, 0.9149], ["Hf", 0.5978, 0.1178, 0.1862], ["O", 0.395, 0.1355, 0.7893], ["N", 0.4795, 0.318, 0.5664], ["Hf", 0.4233, 0.0608, 0.9676], ["O", 0.0769, 0.764, 0.688], ["O", 0.3358, 0.5719, 0.524], ["Hf", 0.1978, 0.6552, 0.1262], ["O", 0.9429, 0.3539, 0.6503], ["O", 0.4675, 0.511, 0.7465], ["N", 0.5265, 0.4517, 0.2605], ["Hf", 0.4621, 0.7666, 0.9073], ["O", 0.998, 0.5115, 0.3406], ["O", 0.5746, 0.181, 0.0103], ["Hf", 0.6064, 0.4408, 0.6574], ["O", 0.3588, 0.8853, 0.017]]}, "notes_on_the_results": {"known_limit": "Against 12 measured cases on GaN and SiC, ten of this method's conduction edges were within about 0.8 eV, as often high as low. MgO's was about 3 eV too low, and that of an oxide of Al and Ti 1.5 eV too high. So a change in the barrier for electrons between insulators was no better than predicting none. "}, "run_times": ["r²SCAN and HSE06 on the channel's crystal in our DFT code (4 atoms): 11 s on 16 vCPUs (Intel Xeon).", "melt, quench and vibrations of the glass with PET-MAD, 6 runs (104 atoms): 945 to 2,884 s each on 4 vCPUs (AMD EPYC, Intel Xeon).", "r²SCAN relaxation of the glass in our DFT code, 6 runs (104 atoms): 218 to 362 s each on 16 vCPUs (AMD EPYC, Intel Xeon).", "levels of the glass in our DFT code, once with HSE06 and twice with dielectric-dependent PBE0, 6 runs (104 atoms): 527 to 971 s each on 16 vCPUs (AMD EPYC, Intel Xeon).", "melt and quench of the insulator on the channel with PET-MAD, 10 runs (285 atoms): 756 to 2,100 s each on 16 vCPUs (AMD EPYC, Intel Xeon).", "r²SCAN relaxation of the stack in our DFT code, 10 runs (375 atoms): 430 to 848 s each on 16 vCPUs (AMD EPYC, Intel Xeon)."]}